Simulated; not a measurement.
{"film": "amorphous Ga–Zn oxide (Ga:Zn = 1:2)", "defect": "one added H", "method": "Plane-wave PAW DFT in VASP 6.6.1, with the potentials In_d, Ga_d_GW, Zn, O and H, at 450 eV, in a periodic amorphous cell of about 72 metal atoms, made self-consistent at the one k-point (¼, ¼, ¼). Each run begins with a rough one in PBEsol, which in a charged cell gives a BRMIX warning, as it starts from neutral atoms. Every run is a single point at a structure that r²SCAN relaxed in our DFT code, in a cell that a learned potential had quenched. A defect's structure is a minimum from a search about one site. It needn't be the lowest there, nor its charge the stable one. The cell has one defect for about 100 O, and a uniform background cancels any charge. Its O are matched to the perfect film's by the least movement, which also names any vacant site, and a distance from the defect is from the nearest of that site and its H. r²SCAN and LAK are meta-GGAs, and HSE06 is a screened hybrid. A quadrupole coupling, as NMR sees it, is C_Q = eQV_zz/h, where V_zz is the largest principal value in size of the electric field gradient at the nucleus, with the atoms at rest and no spin. η is that tensor's asymmetry, from 0 to 1, and near 1 the sign of C_Q means little. Q is 2.85783 for ²H, −25.58 for ¹⁷O, 772 for ¹¹⁵In, 107 for ⁷¹Ga and 122 for ⁶⁷Zn, in mb (Pyykkö, Mol. Phys. 116, 1328, 2018), the last good to 8%. The cores are frozen, so their polarisation is left out. The atoms described are any H, any hydroxyl's O, the nearest metal to any H on metal and, where electrons are trapped, the nearby metal or pair of metals whose spheres gain most s electrons in r²SCAN. Beside an H, those must also match the metals that hold the electrons in our DFT code. If that leaves no O or no metal, the most changed one is added, which is that within 4 Å whose 1s level the defect moves most, up or down. In, Ga and Zn count as bonded to O within 2.65, 2.35 and 2.5 Å, and to H within 2.45, 2.2 and 2.25, and H to O within 1.3.", "film's_making": "The film is modelled by 7 cubic, periodic and stoichiometric cells of 156 atoms, with no surface and no hydrogen of their own. A learned potential cooled each from a melt, at 30 K/ps from 1,900 to 700 K, at no pressure. Most compositions were cooled more slowly, but those like this one then tend to crystallise. 1 more of this film's cells was dropped for beginning to crystallise. r²SCAN relaxed the cells to zero pressure, though a cube keeps a shear stress of about 1 GPa, and aged them: it put a vacancy (neutral, and +2) or a proton at each O, or a hydride beside each metal atom, relaxed, undid that and relaxed again, and kept any form that was over 0.04 eV lower with no O–O or metal–metal bond. A wider search can still find lower ones. A sputtered or ALD film isn't made so, and its structure may differ.", "known_errors": "Against PySCF's r²SCAN with all electrons in 11 small molecules, the gradients at In, Ga and Zn were on average 10 to 12% too small with the usual potentials, and 2 to 4% with semicore ones, which free the next s and p shells. With either they were about 4% too small at O, and 3% too large at H. In four cells of amorphous InGaZnO₄, semicore potentials raised In's by 10%, Ga's by 9% and Zn's by 4%. No value here is corrected for that. In five defects' cells with the usual potentials, a cutoff of 600 eV or four k-points moved an element's in r²SCAN by under 1% on average. No larger cell was tried, and no second code has repeated a film.", "lab_check": "Against seven measured couplings of Zn, Ga and O in crystalline oxides and hydroxides, r²SCAN's median miss was 20%, which misses our bar of 15%, LAK's 20% and HSE06's 18%. r²SCAN's were 20 to 26% too small at three Ga, 43% at the one Zn, and up to 17% too large at three O. With semicore potentials, which we tried afterwards, its median miss was 18%. We found none at In or H, or in a film.", "series": "Quadrupole couplings: added H atoms in amorphous Ga–Zn oxide (Ga:Zn = 1:2)", "cell": {"name": "cell 1, site 123", "atoms_with_no_defect": "Ga24 Zn48 O84", "side_Å": 12.56, "film's_density_g/cm³": 5.14}, "charge": "+1", "hydrogen_is": "a hydroxyl", "atoms_within_4_Å_of_the_defect_or_described_below,_by_their_numbers_in_this_cell,_xyz_in_Å": "H 156: 0.00 0.00 0.00; O 86: 0.33 0.72 -0.56; O 93: -1.40 -1.87 -0.11; Zn 66: 1.03 -0.61 -2.18; Zn 37: -0.13 2.33 1.02; Zn 61: 2.21 1.55 -0.37; O 102: -1.58 1.28 1.94; Zn 59: -2.21 -0.94 -1.61; O 116: 1.61 -2.15 -1.12; O 123: -0.64 -1.62 -2.56; Zn 69: 2.80 -1.42 0.30; Ga 15: -0.16 -2.92 -1.22; O 147: -0.88 -1.51 2.76; O 129: -3.06 0.61 -0.98; Zn 65: -1.97 2.10 -1.56; Ga 3: -2.16 -2.05 1.55; O 79: 1.89 2.55 1.26; Zn 32: -3.27 0.62 0.98; O 92: 3.56 0.20 -0.38; O 128: -1.75 3.24 0.12; O 126: 2.23 -2.18 2.03; Ga 13: 0.88 -1.67 3.21; Ga 17: -1.21 0.38 3.54; O 81: 0.78 0.16 3.70; O 80: -0.61 3.00 -2.48; O 115: 1.56 0.45 -3.61", "about_this_form": ["The film doesn't go back once this defect is undone, so its changes include a lasting rearrangement."], "nuclei": [{"nucleus": "²H of atom 156", "is": "a hydroxyl's H", "neighbours_(and_how_many_O_each_metal_has)": "nearest O at 0.973 and 2.34 Å; its O has Zn at 2.06 Å (4 O), Zn at 2.21 Å (4 O), Zn at 2.30 Å (5 O)", "C_Q_MHz": {"r²SCAN": 0.283, "LAK": 0.283, "HSE06": 0.284}, "η": {"r²SCAN": 0.03, "LAK": 0.03, "HSE06": 0.03}}, {"nucleus": "¹⁷O of atom 86", "is": "a hydroxyl's O", "neighbours_(and_how_many_O_each_metal_has)": "Zn at 2.06 Å (4 O), Zn at 2.21 Å (4 O), Zn at 2.30 Å (5 O); H at 0.973 Å", "from_the_defect_Å": 0.97, "in_the_perfect_film": "Zn at 1.93 Å (4 O), Zn at 2.01 Å (4 O), Zn at 2.03 Å (4 O), Zn at 2.27 Å (4 O)", "moved_from_there_Å": 0.05, "in_the_perfect_film_in_r²SCAN": {"C_Q_MHz": 5.02, "η": 0.28}, "C_Q_MHz": {"r²SCAN": -6.14, "LAK": -6.43, "HSE06": -6.2}, "η": {"r²SCAN": 0.43, "LAK": 0.37, "HSE06": 0.44}}, {"nucleus": "⁷¹Ga of atom 15", "is": "the most changed metal within 4 Å", "neighbours": "O at 1.91, 1.93, 1.93, 1.96 and 1.97 Å; nearest metal Zn at 2.77 Å", "from_the_defect_Å": 3.17, "in_the_perfect_film": "O at 1.89, 1.90, 1.91, 1.96 and 2.12 Å; nearest metal Zn at 2.83 Å", "moved_from_there_Å": 0.04, "in_the_perfect_film_in_r²SCAN": {"C_Q_MHz": -23.6, "η": 0.62}, "C_Q_MHz": {"r²SCAN": 18.2, "LAK": 18.3, "HSE06": 18.8}, "η": {"r²SCAN": 0.79, "LAK": 0.79, "HSE06": 0.79}}], "other_atoms_within_4_Å": {"columns": "the atom (and its neighbours), its distance from the defect in Å, C_Q in MHz in the perfect film in r²SCAN, the same here in r²SCAN, LAK and HSE06, and η here in r²SCAN", "rows": ["O 93 (Ga2Zn, was Ga2Zn2) 2.34 -2.05 -3.52 -3.32 -3.67 0.96", "Zn 66 (4 O) 2.49 -35.0 -30.6 -30.9 -32.2 0.57", "Zn 37 (5 O, was 4 O) 2.55 -14.4 -18.5 -18.9 -19.3 0.33", "Zn 61 (4 O) 2.72 14.0 19.6 20.1 20.1 0.31", "O 102 (GaZn3) 2.81 3.29 3.50 3.30 3.64 0.26", "Zn 59 (4 O) 2.89 24.8 33.3 33.8 33.7 0.62", "O 116 (GaZn3) 2.91 1.74 1.95 1.73 2.08 0.47", "O 123 (GaZn3) 3.09 2.95 2.04 1.96 2.09 0.40", "Zn 69 (4 O) 3.15 -12.3 -12.9 -13.1 -13.5 0.51", "O 147 (Ga3) 3.26 5.33 5.14 4.78 5.34 0.79", "O 129 (Zn4) 3.27 3.07 1.79 1.79 1.77 0.26", "Zn 65 (4 O) 3.27 26.6 -32.4 -32.5 -34.2 0.62", "Ga 3 (4 O) 3.35 6.2 -5.3 -5.3 -5.5 0.28", "O 79 (Zn4) 3.42 5.05 5.01 4.62 5.21 0.27", "Zn 32 (4 O) 3.47 17.6 -15.1 -15.2 -15.7 0.91", "O 92 (Zn4) 3.59 2.02 -1.60 -1.57 1.62 0.96", "O 128 (GaZn3) 3.69 -1.99 -1.77 -1.62 -1.93 0.72", "O 126 (GaZn3) 3.72 3.31 3.19 2.93 3.37 0.57", "Ga 13 (4 O) 3.72 16.3 16.4 16.5 17.2 0.92", "Ga 17 (5 O) 3.76 -10.7 -10.6 -10.9 -11.1 0.43", "O 81 (Ga3) 3.79 4.77 4.71 4.33 4.96 0.50", "O 80 (Zn3) 3.95 3.92 3.88 3.61 4.05 0.46", "O 115 (Zn4) 3.96 2.12 2.23 2.15 2.27 0.62"]}, "run_times": ["r²SCAN ground state, with core levels and field gradients, in VASP, 2 runs (156 to 157 atoms): 294 to 458 s each on 16 vCPUs (AMD EPYC, Intel Xeon).", "LAK ground state, with core levels and field gradients, in VASP (157 atoms): 547 s on 16 vCPUs (AMD EPYC).", "HSE06 ground state, with core levels and field gradients, in VASP (157 atoms): 2,031 s on 16 vCPUs (AMD EPYC)."]}